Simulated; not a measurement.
{"material": "Sr on CdS(0001)", "family": "semiconductors under one contact", "design": {"semiconductor": "CdS", "face": "(0001)", "contact": "Sr"}, "name": "Sr on CdS(0001)", "semiconductor": "CdS", "semiconductor_face": "(0001)", "contact": "Sr", "contact_structure": "fcc", "contact_space_group": "Fm-3m", "spin": "none, so any magnetic order is left out", "terminating_element": null, "segregated_element": null, "method": "Periodic cells of alternating semiconductor and contact, each with two interfaces and its own orientation of the contact, which takes the strain. The learned potential PET-MAD chose each cell's endings and arrangement. Our DFT code then relaxed all but the semiconductor's middle in r²SCAN (PAW, 480 eV). A barrier joins r²SCAN's Fermi level to the bulk's HSE06 band edges through the electrostatic potential in that middle, with spin–orbit coupling in the valence edge. It is the named face's, and the interface energy is the mean of that face's and the opposite one's. The interface energy is against the bulk semiconductor and the strained contact, whose strain energy is the learned potential's, at the chemical potentials given, which are in the middle of any range that is left free, and against the pure element for any added atoms. That with no reservoir has each cell at the potentials that favour it least, of those that the two crystals allow. A relaxation has settled once its forces are under 0.12 eV/Å and the next step promises under 0.03 eV, or once they are under 0.35 eV/Å and two steps have gained under 0.03 eV.", "check_against_measurements": {"summary": "The calculated electron barriers were compared with 84 published values, for cleanly laid metals and a few silicides on 16 semiconductors, and their difference between two semiconductors under one contact was 0.42 eV off (root mean square), or 0.38 eV without two partly finished cases. Diamond, SiC, GaN and ZnO were then set aside, as their barriers had been 0.6 to 1.2 eV off in separate checks of changing the contact, and on the other eleven it was 0.30 eV off, against 0.58 eV for predicting none, with barriers that were 0.16 eV too low on average, and nearly 0.4 eV on ZnS, ZnTe and CdTe. The difference between two contacts on one III–V crystal was worse than predicting none, and so was that between two nitrides or other such compounds on Si or Ge. On Ge, counting a later comparison, six of the seven contacts that were calculated under 0.35 eV measure 0.49 to 0.60. The ordered alloys, InAs, GaSb, AlSb, AlP, BP, BAs, BeTe, CdSe, the polar faces of CdS, compound contacts on any of these but Si and Ge, hole barriers, interface energies and the effect of changing the face are unchecked.", "properties": {"electron barrier": {"bar": "missed, with an error in a change of 0.42 eV, against a bar of 0.40 and 1.50 for predicting no change, once two partly finished cases are counted", "least_change_taken_as_resolved": "0.45 eV"}}, "failed": {"a barrier's change between two contacts on one III–V crystal": "an error in a change of 0.22 eV, against a bar of 0.40 and 0.17 for predicting no change", "a barrier's change between two nitrides or other such compounds on Si or Ge": "an error in a change of 0.36 eV, against a bar of 0.40 and 0.26 for predicting no change"}}, "notes": ["on this polar face the barrier is rough, as the potential's slope in the semiconductor's middle is followed in a straight line to the face", "every interface is clean and at 0 K; the search lets the outer 3 to 4 Å of each crystal mix, which for a reactive metal can take up most or all of the contact, as that may be only 11 Å thick", "the search is short and can miss the lowest arrangement, and the barriers have no image lowering or band bending", "the k-mesh is shifted to leave out the zone's centre, so states at a band's very edge aren't sampled; a negative barrier means that the Fermi level lies in the band, and its size is rough", "VASP supplied the band edges' small steps from the k-mesh to the true extrema, and the spin–orbit shift", "the search could add or remove outer atoms, so the element that meets the contact needn't be the one that usually ends this face"], "caution": "Some of these results are doubtful; see the notes after them.", "electron_barrier_eV": 1.75, "hole_barrier_eV": 0.41, "hse06_band_gap_eV": 2.16, "interface_energy_J_per_m2": -4.79, "interface_energy_with_no_reservoir_J_per_m2": -3.93, "values_are": "means over the cells", "cells_without_a_result": 0, "barrier_standard_error_eV": 0.14, "barrier_standard_error_is": "from the 0.14 eV by which such a contact's cells usually scatter", "chemical_potentials_against_the_elements_eV": {"Cd": -0.81, "S": -0.81, "Sr": 0.0}, "cells": [{"contact_face": "(111)", "contact_strains_percent": [-3.3, -3.3], "area_angstrom2": 45.2, "formula": "Cd21S27Sr16", "electron_barrier_eV": 1.75, "hole_barrier_eV": 0.41, "interface_energy_J_per_m2": -4.79, "rough_electron_barrier_at_the_opposite_face_eV": -0.53, "k_mesh": [4, 4, 1], "largest_force_eV_per_angstrom": 0.106, "relaxation_settled": true, "thickest_mixed_layer_angstrom": 5.7, "contact_atoms": 16, "contact_atoms_over_3.6_angstrom_from_the_semiconductors": 3, "structure_from_the_learned_potential": {"lattice_angstrom": [[0.0, 7.223, 0.0], [-6.256, -3.612, 0.0], [2.849, 1.783, 42.275]], "species": ["S", "S", "Sr", "Sr", "Sr", "S", "S", "Cd", "Cd", "Cd", "Sr", "S", "S", "S", "Cd", "Cd", "Cd", "S", "S", "S", "Cd", "Cd", "Cd", "S", "S", "S", "Cd", "Cd", "Cd", "S", "S", "S", "Cd", "Cd", "Cd", "S", "S", "S", "Cd", "Cd", "Cd", "S", "S", "S", "Cd", "Cd", "Sr", "Cd", "S", "S", "Sr", "Sr", "S", "S", "S", "Sr", "Sr", "Sr", "Sr", "Sr", "Sr", "Sr", "Sr", "Sr"], "cartesian_positions_angstrom": [[-2.872, 0.8, -16.589], [-0.748, 4.341, -16.588], [-2.837, -1.633, -14.858], [-4.941, 1.842, -14.645], [-0.88, 2.03, -14.646], [-2.976, 3.326, -13.145], [-4.868, -0.62, -13.146], [-0.8, -0.457, -12.333], [-1.746, 1.909, -11.191], [-5.469, 1.156, -11.191], [-4.301, 4.747, -10.932], [-4.198, -0.055, -9.048], [-2.152, 3.62, -9.044], [-6.183, 3.659, -8.86], [-2.018, 6.062, -8.038], [-0.055, 2.451, -7.99], [-4.168, 2.346, -7.989], [-6.256, -1.204, -5.5], [-2.085, 6.019, -5.5], [-4.17, 2.408, -5.5], [-4.17, 0.0, -4.666], [0.0, 0.0, -4.666], [-2.085, 3.612, -4.666], [-4.17, 0.0, -2.112], [0.0, 0.0, -2.112], [-2.085, 3.612, -2.112], [-6.256, -1.204, -1.277], [-2.085, 6.019, -1.277], [-4.17, 2.408, -1.277], [-6.256, -1.204, 1.277], [-2.085, 6.019, 1.277], [-4.17, 2.408, 1.277], [-4.17, 0.0, 2.112], [0.0, 0.0, 2.112], [-2.085, 3.612, 2.112], [-4.17, 0.0, 4.666], [0.0, 0.0, 4.666], [-2.085, 3.612, 4.666], [-6.256, -1.204, 5.5], [-2.085, 6.019, 5.5], [-4.17, 2.408, 5.5], [-1.902, 6.046, 7.99], [-4.338, 2.432, 7.992], [-6.248, -0.914, 8.082], [-3.897, 0.02, 8.679], [-2.344, 3.633, 8.676], [-6.248, 1.881, 10.141], [-6.255, -2.034, 10.439], [-4.161, 0.166, 11.257], [-2.084, 3.776, 11.255], [-2.183, 1.463, 12.926], [-4.064, -2.149, 12.922], [0.004, 0.265, 14.783], [-4.061, 0.106, 15.045], [-2.19, 3.718, 15.046], [0.002, 2.582, 16.426], [-1.95, -1.059, 16.44], [-4.301, 2.552, 16.438], [-2.096, 3.783, 20.284], [-4.185, 0.154, 20.287], [-0.012, 0.154, 20.322], [-4.202, -2.283, 23.963], [0.04, 4.938, 23.913], [-2.088, 1.4, 23.906]]}, "structure_relaxed_in_r2scan": {"lattice_angstrom": [[0.0, 7.223, 0.0], [-6.256, -3.612, 0.0], [2.838, 1.771, 42.356]], "species": ["S", "S", "Sr", "Sr", "Sr", "S", "S", "Cd", "Cd", "Cd", "Sr", "S", "S", "S", "Cd", "Cd", "Cd", "S", "S", "S", "Cd", "Cd", "Cd", "S", "S", "S", "Cd", "Cd", "Cd", "S", "S", "S", "Cd", "Cd", "Cd", "S", "S", "S", "Cd", "Cd", "Cd", "S", "S", "S", "Cd", "Cd", "Sr", "Cd", "S", "S", "Sr", "Sr", "S", "S", "S", "Sr", "Sr", "Sr", "Sr", "Sr", "Sr", "Sr", "Sr", "Sr"], "cartesian_positions_angstrom": [[-2.874, 0.802, -16.663], [-0.734, 4.337, -16.664], [-2.871, -1.66, -14.945], [-4.934, 1.823, -14.677], [-0.89, 2.041, -14.684], [-2.985, 3.326, -13.182], [-4.865, -0.64, -13.192], [-0.838, -0.479, -12.563], [-1.636, 1.91, -11.218], [-5.464, 1.231, -11.206], [-4.374, 4.705, -10.947], [-4.193, -0.062, -9.062], [-2.156, 3.624, -9.06], [-6.191, 3.65, -8.79], [-2.046, 6.046, -8.047], [-0.051, 2.456, -8.002], [-4.16, 2.342, -8.001], [-6.256, -1.204, -5.5], [-2.085, 6.019, -5.5], [-4.17, 2.408, -5.5], [-4.17, 0.0, -4.666], [0.0, 0.0, -4.666], [-2.085, 3.612, -4.666], [-4.17, 0.0, -2.112], [0.0, 0.0, -2.112], [-2.085, 3.612, -2.112], [-6.256, -1.204, -1.277], [-2.085, 6.019, -1.277], [-4.17, 2.408, -1.277], [-6.256, -1.204, 1.277], [-2.085, 6.019, 1.277], [-4.17, 2.408, 1.277], [-4.17, 0.0, 2.112], [0.0, 0.0, 2.112], [-2.085, 3.612, 2.112], [-4.17, 0.0, 4.666], [0.0, 0.0, 4.666], [-2.085, 3.612, 4.666], [-6.256, -1.204, 5.5], [-2.085, 6.019, 5.5], [-4.17, 2.408, 5.5], [-1.904, 6.042, 7.996], [-4.352, 2.432, 7.997], [-6.258, -0.911, 8.072], [-3.894, 0.03, 8.697], [-2.364, 3.642, 8.7], [-6.256, 1.935, 10.181], [-6.266, -1.948, 10.45], [-4.184, 0.153, 11.271], [-2.072, 3.77, 11.274], [-2.195, 1.448, 12.949], [-4.076, -2.165, 12.945], [-0.017, 0.256, 14.818], [-4.077, 0.12, 15.052], [-2.207, 3.735, 15.046], [-0.017, 2.589, 16.404], [-1.981, -1.05, 16.438], [-4.302, 2.566, 16.437], [-2.097, 3.759, 20.255], [-4.19, 0.145, 20.238], [0.012, 0.153, 20.311], [-4.176, -2.287, 23.991], [0.066, 4.913, 23.9], [-2.077, 1.385, 23.905]]}}], "notes_on_the_results": {"notes": ["in cell 1 the two interfaces together are rich in the semiconductor's anions, as the search could choose among a face's endings and add atoms; a real contact with fewer to draw on could have another barrier", "in its cell the two crystals have mixed, so the interface isn't abrupt: the barrier there is that of the mixed layer found, and not of the contact's own crystal and face, and the interface energy includes the heat of that reaction, as far as this thin cell and short search let it go", "the search could add or remove atoms at the chemical potentials given, as if from a reservoir, and the interface energy includes what that gained; had the two crystals been their only source, with pure elements left over, the same cells would give −3.93 J/m², or less if those elements reacted in turn", "the calculated gap is 0.2 to 0.4 eV narrower than the measured one"]}, "run_times": ["structure search with the learned potential PET-MAD (64 atoms): 376 s on 16 vCPUs (AMD EPYC).", "r²SCAN relaxation in our DFT code (64 atoms): 81 s on 16 vCPUs (AMD EPYC).", "r²SCAN single point in our DFT code (64 atoms): 136 s on 16 vCPUs (AMD EPYC)."]}